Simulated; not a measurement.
{"formula": "La3ZnAlS7", "space_group": "P6_3", "property": "effective masses", "method": {"name": "r²SCAN without spin–orbit coupling or phonons, as the bare bands' conductivity masses, averaged over each edge's carriers at 300 K", "program": "The DFT code and BoltzTraP2 26.3.1", "known_error": "In our tests against HSE06 with spin–orbit coupling, r²SCAN's mean masses were 8% off for the electrons of 12 semiconductors and 13% off for the holes of nine, which were mostly too light."}, "notes": ["A carrier's mass is the harmonic mean over directions.", "The distance to the next band is the least at one k-point, among the states within 0.1 eV of the edge.", "Coordinates of k are in the reciprocal axes of the conventional cell.", "The remaining notes are on the crystal's structure and ground state.", "A crystal with this formula and space group has been made, but this one began from another, predicted structure, and needn't have the same arrangement of atoms.", "The gap in r²SCAN is typically 20 to 30% too narrow, by our tests."], "values": {"electron_mass_mₑ": 1.2, "electron_masses_by_direction_mₑ": {"in the ab plane": 0.91, "along c": 3.1}, "electron_density_of_states_mass_mₑ": 2.3, "effective_density_of_conduction_states_at_300_K_per_cm3": 9e+19, "conduction_bottom_at": "K", "distance_to_the_next_conduction_band_eV": 0.14, "hole_mass_mₑ": 1.4, "hole_masses_by_direction_mₑ": {"in the ab plane": 1.2, "along c": 1.7}, "hole_density_of_states_mass_mₑ": 2.0, "effective_density_of_valence_states_at_300_K_per_cm3": 6.8e+19, "valence_top_at": "near k = (0, 0, 0.06)", "distance_to_the_next_valence_band_eV": 0.0}, "structure": {"cell": {"a": 10.273, "c": 6.124}, "sites": [["La", "6c", 0.1381, 0.3753, 0], ["Zn", "2a", 0, 0, 0.0659], ["Al", "2b", "1/3", "2/3", 0.419], ["S", "2b", "1/3", "2/3", 0.7825], ["S", "6c", 0.0931, 0.2487, 0.5348], ["S", "6c", 0.1036, 0.5829, 0.2726]], "relaxed_in": "r²SCAN", "starting_structure": "a calculated one from the Alexandria database"}, "ground_state": {"method": "r²SCAN", "program": "dft", "energy_above_hull_meV_per_atom": 7, "magnetic_order": "none"}, "run_times": {"this_property": ["r²SCAN single point with band energies, 6 runs (24 atoms, 36 k-points): from 16 s (bands at 16 k-points) to 90 s (bands at 320 k-points) on 16 vCPUs (AMD EPYC), summing to 5.0 min.", "BoltzTraP2, band interpolation and Boltzmann transport (24 atoms, 9 bands, 299 irreducible k-points): 17 s on 4 vCPUs (AMD EPYC).", "Together these used 81 vCPU-minutes."]}}